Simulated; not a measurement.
{"formula": "FrMgAlF6", "space_group": "Imma", "property": "band gap", "method": {"name": "HSE06, without phonons or spin–orbit coupling, but for the values that name the coupling", "program": "dft"}, "notes": ["The change that spin–orbit coupling makes to the gap is from HSE06 made self-consistent with it.", "Coordinates of k are in the reciprocal axes of the conventional cell.", "The remaining notes are on the crystal's structure and ground state.", "Nearly all the compounds of Fr from which the hull is built are copies of like elements' compounds, so a missing competing phase is likelier than usual."], "structure": {"cell": {"a": 7.052, "b": 7.234, "c": 10.103}, "sites": [["Fr", "4e", 0, 0.25, 0.6246], ["Mg", "4a", 0, 0, 0], ["Al", "4c", 0.25, 0.25, 0.25], ["F", "4e", 0, 0.25, 0.3028], ["F", "4e", 0, 0.25, 0.9267], ["F", "16j", 0.201, 0.0742, 0.1296]], "relaxed_in": "r²SCAN", "starting_structure": "a guess, made by putting other elements into another crystal's structure, with its cell estimated from like compounds, by learned potentials and a fit to DFT's volumes"}, "values": {"band_gap_eV": 9.03, "gap_type": "indirect", "valence_top_at": "zone-boundary point k = (0, 0.5, 0.5)", "conduction_bottom_at": "Γ", "least_direct_gap_eV": 9.12, "least_direct_gap_at": "Γ", "band_gap_with_spin_orbit_eV": 8.81, "gap_type_with_spin_orbit": "direct, or nearly so", "least_direct_gap_with_spin_orbit_eV": 8.81}, "ground_state": {"method": "r²SCAN", "program": "dft", "energy_above_hull_meV_per_atom": 0, "band_gap_eV": 7.77, "band_gap_with_spin_orbit_eV": 7.74, "magnetic_order": "none"}, "notes_on_the_results": {"on_the_method": {"known_error": "In our tests on 19 halides to which it gave over 6 eV, HSE06 was 2 eV narrower than the measured gap on average."}}, "run_times": {"this_property": ["HSE06 single point with band energies, 2 runs (18 atoms): 8 s (16 k-points, bands at 2 k-points) and 13 s (3×3×3 k-mesh, bands at 6 k-points) on 16 vCPUs (AMD EPYC).", "HSE06+SOC single point with band energies (18 atoms, 16 k-points, bands at 2 k-points): 4.3 min on 32 vCPUs (Intel Xeon).", "Together these used 2.4 vCPU-hours."]}}